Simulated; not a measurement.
{"formula": "TaV2Pt", "space_group": "P4_2/mmc", "property": "orbital make-up of the electronic states", "method": {"name": "r²SCAN, with Löwdin's projections of the states", "program": "our DFT code", "known_error": "In our tests on 61 crystals, our DFT code and VASP agreed within 0.05 eV on a centre and 1 point on a share nine times in ten, but another choice of orbitals often changes a share by 10 to 60% of itself, and typically moves a centre by 0.1 eV, or by 0.3 for an early metal's d and 0.7 for a metal's p."}, "notes": ["Our DFT code projects the states on free atoms' orbitals, made orthogonal by Löwdin's method, and our own script averages over energy, so counts and shares are approximate.", "A shell's centre is the mean energy of the middle 80% of its filled states, over all its element's atoms, and its marks are the means around their 10% and 90% points. Its count includes its share of the bonds, so a formally empty shell has one too.", "Energies are from the Fermi level, and states are counted down to −12 eV, or −17 for Ta 5d and V 3d. A shell may have gaps between its marks, so its centre is a mean and needn't be a level. Weight in a distant band can pull a mark far out, and the centre too.", "Densities of states are of both spins, and are converged to about 5%, except beside narrow peaks and in dips. Those at the Fermi level are averaged over about 0.1 eV, so beside a steep edge they take in its tail.", "The rest of the states lies in shells that aren't named, such as most elements' outer s, or in no orbital, as between the atoms. Most metals' empty p shells aren't projected on, so their neighbours' counts and shares take in part of that weight.", "These states are calculated without spin–orbit coupling, which would split Pt 5d and Ta 5d.", "The remaining notes are on the crystal's structure and ground state.", "r²SCAN can give a metal moments that are too large, or that the real one lacks, and can choose the wrong order."], "structure": {"cell": {"a": 4.901, "c": 5.068}, "sites": [["Ta", "2e", 0, 0, 0.25], ["V", "4k", 0.248, 0.5, 0.5], ["Pt", "2c", 0, 0.5, 0]], "relaxed_in": "r²SCAN", "starting_structure": "a calculated one from the Open Quantum Materials Database"}, "values": {"filled_shells": {"Ta 5d": {"electrons_per_atom": 4.1, "centre_eV": -2.66, "lower_mark_eV": -5.5, "upper_mark_eV": -0.7}, "V 3d": {"electrons_per_atom": 3.9, "centre_eV": -1.6, "lower_mark_eV": -4.5, "upper_mark_eV": -0.4}, "Pt 5d": {"electrons_per_atom": 8.7, "centre_eV": -4.56, "lower_mark_eV": -5.5, "upper_mark_eV": -2.5}}, "states_at_the_fermi_level_per_eV_per_atom": 0.84, "mean_states_per_eV_per_atom_in_ranges_from_the_fermi_level": {"−1.5 to 0 eV": 1.11, "−0.3 to 0 eV": 0.78, "0 to 0.3 eV": 0.9, "0 to 1.5 eV": 0.91}, "shares_at_the_fermi_level_percent": {"V 3d": 67, "Ta 5d": 14, "Pt 5d": 10, "the rest": 9}, "states_at_the_fermi_level_per_eV_per_atom_of_its_element": {"Ta 5d": 0.48, "V 3d": 1.11, "Pt 5d": 0.34}}, "ground_state": {"method": "r²SCAN", "program": "our DFT code", "energy_above_hull_meV_per_atom": 38, "magnetic_order": "antiferromagnetic"}, "notes_on_the_results": {"notes": ["Within 1.5 eV of the Fermi level the density of states, per eV and atom and averaged over about 0.1 eV, is highest (1.70) at the lower end of that range. Within 1.5 eV of the Fermi level it is lowest (0.68) at +1.30 eV."]}, "run_times": {"this_property": ["Our DFT code, r²SCAN single point with density of states (8 atoms, 7×7×7 k-mesh, 2,548-point k-mesh for the density of states, spin-polarised): 68 s on 16 vCPUs (AMD EPYC)."]}}